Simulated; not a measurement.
{"material": "amorphous Y₀.₈Pr₀.₂O₁.₅ on monolayer MoS₂", "family": "amorphous insulators on monolayer channels", "design": {"channel": "MoS2", "host": "Y", "guest": "Pr", "share": 0.2, "nitrogen": 0}, "what": "one periodic stack of amorphous Y₀.₈Pr₀.₂O₁.₅ and monolayer MoS₂, with two interfaces", "formula": "Mo12Pr9Y35H8O70S24", "method": "A stack is periodic, with one perfect trigonal prismatic sheet of 12 formula units between the two faces of a film of the insulator. The film was melted and quenched alone by the learned potential PET-MAD, with every mass set to 25 u, and four hydrogens on each face, which extra anions balance (two H₂O in an oxide). Restraints kept it within 21 Å, the anions apart, and each hydrogen on an anion near its face. That potential, with D3's dispersion, laid the sheet on the film and set the stack's height. Then r²SCAN+rVV10 relaxed its atoms for up to about eight steps at Γ, and r²SCAN at one other k-point lined up the sheet and the film's middle by the potentials at their atoms. The insulator's edges are medians over 6 cells of the glass alone, which PET-MAD quenched and r²SCAN relaxed. They are from PBE0 with 1/ε∞ of exact exchange, in one snapshot of PET-MAD's zero-point and 300 K vibrations. The sheet is cut from the 2H crystal, as r²SCAN+rVV10 relaxes that. Its edges are the free sheet's in HSE06, each moved as spin–orbit coupling moves r²SCAN's. The code is our DFT code, but for the crystal, the spin–orbit shifts and the glass's ε∞, which are VASP's.", "check_against_measurements": {"summary": "This method failed its check, against 20 barriers for holes by photoemission on MoS₂ and WS₂ of one or more layers. A change of insulator was 1.31 eV off (root mean square), where 0.5 was allowed and predicting no change gives 1.28. The values were 1.0 eV off, and the worst, one each of TiO₂ and ZnO, 2.5 eV. Three changes of channel on silica were 0.95 eV off, against 0.57. Six conduction edges by internal photoemission were from 0.4 eV too low to 1.4 eV too high. These figures are from before hydrogen was tethered to the anions in the melt. The channel's gap, which the barrier for electrons subtracts, is unchecked, as are the density, the permittivity and the bonds.", "properties": {}}, "known_limit": "Where our DFT code holds a lanthanide's 4f shell in the core, it uses pslibrary's PAW files with an added f projector. That projector was set by agreement with VASP, so a repeat in VASP isn't wholly independent.", "caveats": ["The barriers rest on the dipoles of the film's faces, which the potential and the assumed amount of hydrogen set, and the standard errors leave that out. The potential feels no long-range field, and nothing keeps a film unpolarised. So a stack's barriers are for the film's middle, between faces whose own can differ by 2 eV. An insulator that is grown on a sheet may meet it quite differently, and its screening of the sheet's gap isn't included.", "A stack has a gap if r²SCAN gives it over 0.3 eV at its one k-point. The others are averaged in, and the mean is unsound if they are the majority.", "The learned potential treated Pr as La. DFT has Pr with its 4f shell in the core, so the edges leave out any 4f levels.", "By our own rule, a cell is partly crystallised if its cations' strongest Bragg peak is over half a perfect crystal's. Glassy ones have 0.15 to 0.4 of it, and some lie between.", "The hybrid's gaps of these glasses can miss those of real films by about 2 eV either way. Silica's is 9.9 eV against a measured 8.9 (Afanas'ev and Stesmans, 2000).", "The quick quench leaves defects in some films, such as molecules of water, or silicon with under four anions."], "this_stack": {"electron_barrier_ev": 3.531, "hole_barrier_ev": -0.191, "r2scan_gap_at_one_k_point_ev": 0.922}, "mean_of_all_stacks": {"electron_barrier_ev": 3.466, "hole_barrier_ev": -0.124, "percent_with_a_gap": 100.0}, "partly_crystallised": false, "strongest_bragg_peak_of_the_cations": 0.41, "closest_pair_across_without_hydrogen": {"atoms": "S–O", "angstrom": 2.83}, "hydrogens_on_no_anion": 0, "oxygens_with_two_or_more_hydrogens": 0, "quench_ps": 15.0, "structure_from_learned_potential": {"lattice_angstrom": [[11.0, 0.0, 0.0], [-5.5, 9.526, 0.0], [0.0, 0.0, 25.793]], "sites_fractional": [["Mo", 0.1559, 0.6636, 0.0637], ["S", 0.8219, 0.3313, 0.0024], ["S", 0.8259, 0.3302, 0.123], ["Mo", 0.3206, 0.9956, 0.064], ["S", 0.9895, 0.6644, 0.0037], ["S", 0.9903, 0.6632, 0.1246], ["Mo", 0.1559, 0.1626, 0.0634], ["S", 0.8217, 0.8276, 0.0048], ["S", 0.8242, 0.8321, 0.1253], ["Mo", 0.3223, 0.4946, 0.0632], ["S", 0.9876, 0.1606, 0.0024], ["S", 0.9861, 0.1638, 0.1223], ["Mo", 0.488, 0.8303, 0.0643], ["S", 0.1571, 0.4975, 0.0026], ["S", 0.1537, 0.4929, 0.1217], ["Mo", 0.4886, 0.3291, 0.0635], ["S", 0.1548, 0.9947, 0.0036], ["S", 0.1566, 0.9978, 0.1249], ["Mo", 0.6564, 0.6634, 0.0658], ["S", 0.323, 0.3296, 0.0028], ["S", 0.3239, 0.3305, 0.1234], ["Mo", 0.8207, 0.9953, 0.0637], ["S", 0.4908, 0.6634, 0.0046], ["S", 0.4859, 0.6619, 0.1241], ["Mo", 0.656, 0.1641, 0.0632], ["S", 0.3226, 0.8299, 0.0036], ["S", 0.3216, 0.8301, 0.1247], ["Mo", 0.8238, 0.4969, 0.0641], ["S", 0.4872, 0.1613, 0.0037], ["S", 0.488, 0.1623, 0.1234], ["Mo", 0.9901, 0.8303, 0.0648], ["S", 0.6572, 0.4995, 0.0048], ["S", 0.6553, 0.4938, 0.1249], ["Mo", 0.9881, 0.3288, 0.0615], ["S", 0.6546, 0.9954, 0.0034], ["S", 0.6553, 0.999, 0.1238], ["O", 0.1395, 0.6079, 0.6162], ["Y", 0.4424, 0.9279, 0.7885], ["O", 0.6331, 0.111, 0.3468], ["Y", 0.5273, 0.548, 0.3412], ["O", 0.808, 0.0104, 0.3166], ["Y", 0.1046, 0.8617, 0.8307], ["Y", 0.6223, 0.8536, 0.6938], ["O", 0.5352, 0.8777, 0.4693], ["O", 0.6511, 0.4254, 0.3243], ["O", 0.5955, 0.5465, 0.5755], ["Y", 0.8279, 0.8569, 0.2649], ["O", 0.7607, 0.726, 0.3356], ["O", 0.5332, 0.2447, 0.449], ["O", 0.6141, 0.6373, 0.7085], ["O", 0.3741, 0.3314, 0.3633], ["O", 0.6246, 0.4609, 0.7896], ["O", 0.0486, 0.1433, 0.557], ["Y", 0.7524, 0.3983, 0.8382], ["Y", 0.4559, 0.2453, 0.7672], ["O", 0.0063, 0.3134, 0.6419], ["Y", 0.2077, 0.2234, 0.3038], ["O", 0.2843, 0.9757, 0.615], ["O", 0.3914, 0.9429, 0.711], ["Pr", 0.1754, 0.9666, 0.6985], ["O", 0.0787, 0.7103, 0.712], ["O", 0.5741, 0.2079, 0.5649], ["Pr", 0.8913, 0.0681, 0.4867], ["Y", 0.1538, 0.3054, 0.7102], ["Y", 0.5676, 0.3706, 0.5223], ["Y", 0.2833, 0.7125, 0.6849], ["Y", 0.6532, 0.0582, 0.2624], ["O", 0.4267, 0.8991, 0.2648], ["Y", 0.2587, 0.9448, 0.2885], ["Y", 0.0779, 0.5624, 0.7921], ["Y", 0.5652, 0.3785, 0.2439], ["Pr", 0.2061, 0.4104, 0.5753], ["O", 0.8625, 0.4245, 0.7469], ["O", 0.1427, 0.2314, 0.2222], ["O", 0.7647, 0.8556, 0.6315], ["O", 0.4854, 0.2433, 0.684], ["O", 0.2419, 0.7682, 0.8247], ["O", 0.9706, 0.1866, 0.771], ["O", 0.1376, 0.6655, 0.4829], ["O", 0.1466, 0.5027, 0.723], ["Pr", 0.751, 0.6844, 0.448], ["Y", 0.511, 0.0796, 0.6384], ["Pr", 0.253, 0.2792, 0.4405], ["Y", 0.0547, 0.3674, 0.2288], ["O", 0.0765, 0.0965, 0.6714], ["O", 0.3368, 0.2922, 0.5263], ["O", 0.0642, 0.1788, 0.3774], ["O", 0.3479, 0.6456, 0.5425], ["Y", 0.9749, 0.9526, 0.3744], ["O", 0.9335, 0.632, 0.8238], ["O", 0.7861, 0.8154, 0.5178], ["O", 0.0995, 0.7146, 0.2971], ["Y", 0.227, 0.7759, 0.5585], ["O", 0.7919, 0.9082, 0.4188], ["O", 0.732, 0.0465, 0.5506], ["Y", 0.9511, 0.4618, 0.4583], ["Y", 0.3297, 0.6404, 0.46], ["Y", 0.8739, 0.975, 0.8048], ["Y", 0.4495, 0.7051, 0.2402], ["O", 0.4317, 0.7278, 0.7485], ["O", 0.3236, 0.4262, 0.6474], ["O", 0.8129, 0.6301, 0.2443], ["O", 0.6822, 0.9653, 0.772], ["Y", 0.1942, 0.8648, 0.4351], ["Pr", 0.5858, 0.7961, 0.5587], ["Y", 0.5342, 0.455, 0.6534], ["O", 0.8219, 0.2227, 0.4472], ["O", 0.7935, 0.5183, 0.4936], ["O", 0.1319, 0.382, 0.3062], ["Pr", 0.8264, 0.6365, 0.7413], ["O", 0.479, 0.5174, 0.2556], ["Y", 0.4961, 0.5779, 0.7788], ["O", 0.302, 0.7557, 0.3949], ["O", 0.5046, 0.5965, 0.4269], ["O", 0.9699, 0.4752, 0.3726], ["O", 0.3853, 0.1857, 0.2753], ["O", 0.1135, 0.0306, 0.458], ["O", 0.0604, 0.9792, 0.2923], ["Pr", 0.8452, 0.7071, 0.5858], ["O", 0.8644, 0.2717, 0.2683], ["O", 0.7142, 0.0905, 0.6727], ["O", 0.6318, 0.3594, 0.9037], ["O", 0.6527, 0.2443, 0.2205], ["O", 0.9692, 0.7506, 0.4006], ["Y", 0.2035, 0.0571, 0.5453], ["Y", 0.8842, 0.6057, 0.3292], ["O", 0.9792, 0.881, 0.7661], ["O", 0.4713, 0.8357, 0.6314], ["Y", 0.8968, 0.09, 0.6214], ["O", 0.2921, 0.0155, 0.3675], ["O", 0.2845, 0.0316, 0.7886], ["Y", 0.9004, 0.2383, 0.352], ["O", 0.7937, 0.5397, 0.6539], ["O", 0.661, 0.8714, 0.2285], ["Y", 0.5797, 0.092, 0.4942], ["O", 0.9508, 0.3772, 0.8453], ["O", 0.2083, 0.5997, 0.2362], ["O", 0.3403, 0.3627, 0.7603], ["O", 0.1516, 0.4154, 0.4679], ["O", 0.6955, 0.7426, 0.8234], ["O", 0.6084, 0.1792, 0.7981], ["O", 0.9988, 0.9646, 0.8731], ["O", 0.3363, 0.9682, 0.5035], ["Y", 0.5049, 0.215, 0.3653], ["Y", 0.1965, 0.6039, 0.3327], ["Y", 0.7818, 0.1911, 0.7482], ["O", 0.4362, 0.6815, 0.324], ["Y", 0.9633, 0.4806, 0.6668], ["O", 0.0582, 0.8275, 0.5519], ["Pr", 0.5816, 0.8844, 0.3797], ["H", 0.1693, 0.6622, 0.2383], ["H", 0.1516, 0.1806, 0.1936], ["H", 0.8709, 0.6346, 0.2155], ["H", 0.7507, 0.2915, 0.2333], ["H", 0.9689, 0.303, 0.8348], ["H", 0.5564, 0.3057, 0.9271], ["H", 0.9984, 0.9865, 0.9091], ["H", 0.7265, 0.699, 0.8485]]}, "structure_after_r2scan": {"lattice_angstrom": [[11.0, 0.0, 0.0], [-5.5, 9.526, 0.0], [0.0, 0.0, 25.793]], "sites_fractional": [["Mo", 0.1371, 0.663, 0.0596], ["S", 0.803, 0.3306, 0.998], ["S", 0.8055, 0.3297, 0.1193], ["Mo", 0.3039, 0.9965, 0.06], ["S", 0.9705, 0.6637, 0.9992], ["S", 0.9707, 0.6625, 0.1205], ["Mo", 0.1371, 0.1634, 0.0596], ["S", 0.8021, 0.8277, 0.0001], ["S", 0.8051, 0.8313, 0.1216], ["Mo", 0.3038, 0.4957, 0.0596], ["S", 0.969, 0.1605, 0.9984], ["S", 0.9687, 0.1636, 0.1194], ["Mo", 0.4701, 0.8306, 0.0605], ["S", 0.1382, 0.4974, 0.9983], ["S", 0.1345, 0.4932, 0.119], ["Mo", 0.4707, 0.3296, 0.0594], ["S", 0.1366, 0.9957, 0.9996], ["S", 0.1373, 0.9973, 0.1207], ["Mo", 0.6375, 0.6631, 0.0618], ["S", 0.3039, 0.3298, 0.9988], ["S", 0.3047, 0.3297, 0.1198], ["Mo", 0.8022, 0.9954, 0.06], ["S", 0.4723, 0.664, 0.0003], ["S", 0.4684, 0.6626, 0.1212], ["Mo", 0.6373, 0.164, 0.0591], ["S", 0.3041, 0.83, 0.9993], ["S", 0.3025, 0.8295, 0.1208], ["Mo", 0.8039, 0.4962, 0.0596], ["S", 0.4698, 0.1627, 0.9988], ["S", 0.4708, 0.1629, 0.1201], ["Mo", 0.9698, 0.8295, 0.0603], ["S", 0.6377, 0.4989, 0.0], ["S", 0.637, 0.4937, 0.1213], ["Mo", 0.9694, 0.3291, 0.0579], ["S", 0.6361, 0.9955, 0.9991], ["S", 0.6371, 0.9989, 0.1205], ["O", 0.151, 0.6094, 0.6187], ["Y", 0.4547, 0.9295, 0.7899], ["O", 0.6211, 0.1014, 0.3486], ["Y", 0.528, 0.5461, 0.3439], ["O", 0.7966, 0.0077, 0.317], ["Y", 0.1133, 0.8613, 0.829], ["Y", 0.6333, 0.8539, 0.695], ["O", 0.5441, 0.877, 0.4717], ["O", 0.6506, 0.4209, 0.3272], ["O", 0.6043, 0.5505, 0.5754], ["Y", 0.8241, 0.8563, 0.2706], ["O", 0.7592, 0.7204, 0.3392], ["O", 0.532, 0.2393, 0.4507], ["O", 0.624, 0.636, 0.7097], ["O", 0.3739, 0.33, 0.3655], ["O", 0.6326, 0.4599, 0.7939], ["O", 0.0556, 0.1479, 0.5568], ["Y", 0.7653, 0.3991, 0.8386], ["Y", 0.4661, 0.2459, 0.7669], ["O", 0.0171, 0.316, 0.6423], ["Y", 0.2095, 0.2237, 0.3059], ["O", 0.2912, 0.9707, 0.6169], ["O", 0.4047, 0.9465, 0.7124], ["Pr", 0.1855, 0.9647, 0.7002], ["O", 0.0903, 0.7123, 0.7162], ["O", 0.5736, 0.2083, 0.5658], ["Pr", 0.8911, 0.0646, 0.4887], ["Y", 0.1658, 0.3074, 0.7097], ["Y", 0.5715, 0.3722, 0.5226], ["Y", 0.2944, 0.7147, 0.6869], ["Y", 0.6499, 0.0557, 0.2649], ["O", 0.4221, 0.894, 0.2638], ["Y", 0.257, 0.9428, 0.2906], ["Y", 0.0897, 0.5642, 0.7935], ["Y", 0.5693, 0.3767, 0.2483], ["Pr", 0.2108, 0.4091, 0.5757], ["O", 0.871, 0.4267, 0.7491], ["O", 0.1363, 0.2264, 0.2224], ["O", 0.7742, 0.8561, 0.6319], ["O", 0.4983, 0.2457, 0.6843], ["O", 0.2525, 0.7708, 0.8258], ["O", 0.9795, 0.1886, 0.771], ["O", 0.1429, 0.6636, 0.4845], ["O", 0.1563, 0.5033, 0.7243], ["Pr", 0.7569, 0.6875, 0.4493], ["Y", 0.5203, 0.0785, 0.6394], ["Pr", 0.2521, 0.2767, 0.4433], ["Y", 0.0555, 0.3676, 0.2329], ["O", 0.0873, 0.0977, 0.6709], ["O", 0.3416, 0.2949, 0.5283], ["O", 0.066, 0.1786, 0.3777], ["O", 0.3539, 0.6449, 0.5437], ["Y", 0.9949, 0.955, 0.3791], ["O", 0.9423, 0.6312, 0.826], ["O", 0.7932, 0.8202, 0.5193], ["O", 0.0993, 0.7112, 0.2973], ["Y", 0.2327, 0.7756, 0.561], ["O", 0.8052, 0.9125, 0.4181], ["O", 0.733, 0.0489, 0.5529], ["Y", 0.9559, 0.4638, 0.4593], ["Y", 0.3355, 0.6411, 0.462], ["Y", 0.8846, 0.9772, 0.8042], ["Y", 0.4502, 0.7032, 0.2419], ["O", 0.4434, 0.7299, 0.7501], ["O", 0.3341, 0.4261, 0.648], ["O", 0.8109, 0.624, 0.2462], ["O", 0.6918, 0.968, 0.7737], ["Y", 0.1969, 0.8618, 0.4394], ["Pr", 0.5914, 0.7965, 0.56], ["Y", 0.5437, 0.4565, 0.6534], ["O", 0.8299, 0.2229, 0.4448], ["O", 0.7953, 0.5153, 0.4924], ["O", 0.1375, 0.3857, 0.3076], ["Pr", 0.8343, 0.6356, 0.7427], ["O", 0.4804, 0.5139, 0.2561], ["Y", 0.5056, 0.5781, 0.7799], ["O", 0.3076, 0.7592, 0.3964], ["O", 0.5125, 0.5998, 0.4278], ["O", 0.9752, 0.4757, 0.3733], ["O", 0.3855, 0.1829, 0.2772], ["O", 0.1175, 0.0309, 0.46], ["O", 0.0578, 0.9779, 0.2928], ["Pr", 0.8508, 0.7129, 0.588], ["O", 0.862, 0.2709, 0.2693], ["O", 0.724, 0.0901, 0.6738], ["O", 0.6507, 0.3554, 0.9109], ["O", 0.6474, 0.2371, 0.2167], ["O", 0.9727, 0.745, 0.4031], ["Y", 0.2096, 0.0584, 0.5491], ["Y", 0.8852, 0.6025, 0.3319], ["O", 0.9859, 0.8798, 0.7649], ["O", 0.482, 0.8345, 0.6337], ["Y", 0.9063, 0.0926, 0.6224], ["O", 0.2758, 0.0133, 0.3693], ["O", 0.2929, 0.0334, 0.7878], ["Y", 0.8996, 0.2345, 0.356], ["O", 0.8076, 0.5465, 0.6552], ["O", 0.6615, 0.8705, 0.2271], ["Y", 0.5817, 0.0896, 0.4965], ["O", 0.9624, 0.3771, 0.8472], ["O", 0.2091, 0.6, 0.2343], ["O", 0.3516, 0.3637, 0.7611], ["O", 0.1578, 0.4156, 0.4696], ["O", 0.7093, 0.7426, 0.8224], ["O", 0.6181, 0.1811, 0.7999], ["O", 0.0129, 0.9692, 0.8722], ["O", 0.3423, 0.9664, 0.5058], ["Y", 0.4992, 0.2096, 0.3681], ["Y", 0.2, 0.6074, 0.3351], ["Y", 0.79, 0.1919, 0.7486], ["O", 0.4426, 0.6839, 0.3251], ["Y", 0.9749, 0.4839, 0.6685], ["O", 0.0663, 0.8295, 0.5522], ["Pr", 0.5901, 0.8826, 0.3821], ["H", 0.171, 0.6624, 0.2407], ["H", 0.1288, 0.15, 0.202], ["H", 0.8781, 0.6353, 0.2199], ["H", 0.7465, 0.2858, 0.2276], ["H", 0.9798, 0.3046, 0.8337], ["H", 0.5556, 0.3375, 0.9108], ["H", 0.0245, 0.0054, 0.9068], ["H", 0.7464, 0.6988, 0.8449]]}, "definitions": "The barrier for holes is the channel's valence edge less the insulator's, and that for electrons is the insulator's conduction edge less the channel's. By our own rule, the glass's valence edge passes over one filled level for every 20 anions, which in oxides usually puts it 0.2 to 0.7 eV under the highest, and with nitrogen can put it further. Its conduction edge passes over up to as many empty levels that are spread over fewer than ten atoms.", "run_times": ["r²SCAN and HSE06 on the channel in our DFT code, 2 runs (3 to 12 atoms): 8 to 30 s each on 16 vCPUs (AMD EPYC, Intel Xeon).", "melt, quench and vibrations of the glass with PET-MAD, 6 runs (100 atoms): 2,038 to 2,684 s each on 4 vCPUs (AMD EPYC).", "r²SCAN relaxation of the glass in our DFT code, 6 runs (100 atoms): 202 to 702 s each on 16 vCPUs (AMD EPYC).", "levels of the glass in our DFT code, once with HSE06 and twice with dielectric-dependent PBE0, 6 runs (100 atoms): 234 to 413 s each on 16 vCPUs (AMD EPYC, Intel Xeon).", "melt and quench of the film with PET-MAD, 16 runs (122 atoms): 1,255 to 2,001 s each on 4 vCPUs (AMD EPYC).", "relaxation of the sheet on the film with PET-MAD and D3, 16 runs (158 atoms): 314 to 650 s each on 4 vCPUs (AMD EPYC, Intel Xeon).", "r²SCAN+rVV10 relaxation of the stack in our DFT code, 15 runs (158 atoms): 95 to 262 s each on 16 vCPUs (AMD EPYC, Intel Xeon).", "r²SCAN+rVV10 relaxation of the stack in our DFT code, with no result as it stopped with an error, 2 runs: 25 to 27 s each on 16 vCPUs (AMD EPYC)."]}